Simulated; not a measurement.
{"formula": "Y2WO6", "space_group": "P2_12_12_1", "property": "point defect", "of": {"defect": "interstitial W"}, "method": {"name": "r²SCAN supercell at one k-point, searched from several starting structures in PBEsol, relaxed in VASP, given its energies by single points in our DFT code, corrected for its size, and set against HSE06's band edges", "program": "VASP 6.6.1 for the supercells' structures, with our DFT code for their energies, our DFT code for the band edges and the permittivity, and pydefect 0.10.1 for the correction", "known_error": "This sort of defect wasn't checked systematically, but donors' levels deeper than 0.1 eV were 0.4 eV from measured ones on average, and anion vacancies' 0.6 eV; formation energies were 0.5 eV off for Schottky and Frenkel pairs, nearly all in halides, and a like calculation of neutral oxygen vacancies was 0.8 eV off. All those tests but the oxygen vacancies' had VASP's energies for the supercells, and not our DFT code's. The cells weren't relaxed again in our DFT code, which would usually change the energies only slightly. A capture's relaxation and emission peak are more sensitive to that."}, "notes": ["Charges from +6 to 0 were calculated, in a supercell of 72 atoms whose images lie 10.4 Å apart. There, at one mean-value k-point, away from Γ, VASP relaxed 21 defect structures with PBEsol, and then, with r²SCAN, the best at each charge that the defect held. A relaxation stops, often at its first step in the second functional, once it is predicted to gain under 4 meV more in the first or 8 meV in the second, and that gain is counted. One that runs out of steps may have up to 50 meV left. The size correction (after Kumagai and Oba) uses a static permittivity of 16.9 to 19.6 by axis.", "The remaining notes are on the crystal's structure and ground state.", "A real form can lie above another if it is made at high pressure or temperature. DFT can also misrank two forms, as r²SCAN puts rutile above anatase, and hcp Co above bcc.", "In a wide-gap oxide of Ti, V, Nb, Ta, Mo or W, the gap in r²SCAN is typically 0 to 15% below the measured edge of absorption, by our tests."], "caution": "Some of these results are doubtful; see the notes after them.", "values": {"host_band_gap_eV": 4.99, "stable_charges": [6, 5, 4, 2, 1, 0], "further_charges_may_be_stable": true, "transition_levels": [{"charges": "+6/+5", "above_valence_band_eV": null, "below_conduction_band_eV": null}, {"charges": "+5/+4", "above_valence_band_eV": null, "below_conduction_band_eV": null}, {"charges": "+4/+2", "above_valence_band_eV": null, "below_conduction_band_eV": null}, {"charges": "+2/+1", "above_valence_band_eV": 3.54, "below_conduction_band_eV": 1.45}, {"charges": "+1/0", "above_valence_band_eV": 4.14, "below_conduction_band_eV": 0.85}], "formation_energy_with_fermi_level_at_valence_band_top_eV": {"+6": null, "+5": null, "+4": null, "+3": -6.02, "+2": -3.37, "+1": 0.17, "0": 4.3}, "formation_energy_with_fermi_level_in_mid_gap_eV": null, "growth_for_these_energies": {"favours_the_defect": "most", "chemical_potentials_from_elements_at_0_K_eV": {"W": 0.0}, "in_equilibrium_with": ["elemental W"]}, "opposite_growth": {"chemical_potentials_from_elements_at_0_K_eV": {"W": -6.86}, "in_equilibrium_with": ["O₂ gas at 1000 K and 1 bar", "solid Y₆WO₁₂ from the Materials Project"], "adds_to_formation_energy_eV": 6.86}, "unpaired_electrons": {"+6": 0, "+5": 1, "+4": null, "+2": 0, "+1": 1, "0": 0}}, "structure": {"cell": {"a": 5.22, "b": 9.049, "c": 9.905}, "sites": [["Y", "4a", 0.0196, 0.103, 0.4656], ["Y", "4a", 0.0369, 0.2195, 0.8719], ["W", "4a", 0.0392, 0.495, 0.3471], ["O", "4a", 0.0827, 0.8439, 0.0307], ["O", "4a", 0.1749, 0.9528, 0.2965], ["O", "4a", 0.1831, 0.6374, 0.8194], ["O", "4a", 0.1932, 0.6392, 0.2365], ["O", "4a", 0.2307, 0.1129, 0.0679], ["O", "4a", 0.2525, 0.4102, 0.9936]], "relaxed_in": "r²SCAN", "starting_structure": "a measured one from the Crystallography Open Database"}, "ground_state": {"method": "r²SCAN", "program": "our DFT code", "energy_above_hull_meV_per_atom": 16, "magnetic_order": "none"}, "notes_on_the_results": {"notes": ["From another starting structure this defect rearranged the whole cell, so a lower form exists, its energies are upper limits, and its levels may be wrong.", "Aligned by the mean electrostatic potential, HSE06's valence-band top lies 0.74 eV below r²SCAN's, and its conduction-band bottom 0.44 eV above r²SCAN's, whose gap is 3.81 eV with the supercell's settings. These values leave out spin–orbit coupling, which narrows the ground state's gap by 0.08 eV. Unless it is said below, a deep level stays put while those edges move, so its depth changes by that edge's shift.", "The formation energies and levels are from single points in our DFT code with r²SCAN, at the same k-point, on the structures that VASP relaxed: the perfect cell's and the defect's at charges of +6, +5, +4, +3, +2, +1 and 0. The elements' energies are our DFT code's too, as the chemical potentials are. The structures, the spins, the orbitals that decide which states count and the relaxation that follows a capture are VASP's. So are r²SCAN's own gap and band edges above, and the energy by which the perfect crystal traps a carrier, which therefore compares only roughly with the energies here.", "At a charge of +4, with two unpaired electrons and 72% of the atoms' spin on one W, it has 6 O at 1.96 to 2.21 Å. At a charge of +5, with one unpaired electron and 75% of the atoms' spin on one W, it has 6 O at 1.91 to 2.10 Å. At a charge of +2, it has 6 O at 1.95 to 2.26 Å. At a charge of +6, it has 5 O at 1.80 to 1.95 Å. At a charge of +1, with one unpaired electron and 74% of the atoms' spin on one W, it has 6 O at 2.06 to 2.28 Å.", "At a charge of +6 at least one starting structure didn't settle, or rearranged the whole cell, and is left out. Where W has a partly filled d or f shell, its levels are less sure, since r²SCAN misplaces such a shell. The spin isn't settled, since with no unpaired electrons the charge of +4 lies only about 0.08 eV higher than with two. No run was made at a negative charge, since the search stops where PBEsol shows no level of the defect's own for more electrons, so such a state isn't ruled out. At a charge of +6 the correction for the cell's size is 3.8 eV. It takes the charge as a point, and hasn't been tested here at so high a charge, so what rests on that state is less sure than usual.", "O₂ is taken as no richer than at 1000 K and 1 bar, and all else is at 0 K. With the Fermi level near enough to the valence-band top its energy is below zero, so it would form until it had pushed the Fermi level back.", "The size correction reaches 3.8 eV, so the energy at a charge of +6, +5 and +4 is less sure. Its structure at a charge of 0 isn't described here, and may differ by bonds that are broken or made. Each charge's spin was chosen at a k-point that splits degenerate levels, and in PBEsol unless another came close there, so a higher one may be the true one. Only its likeliest places were calculated, so a lower one may have been missed. Only the nearest neighbours are listed, so longer bonds may be left out. In such a compound of W, HSE06's gap may be too wide as well as too narrow, and the levels' depths err with it. The edges' error also passes into the formation energies of charged states, and of those with a shallow or localised carrier.", "At one or more charges, the potentials at the distant atoms, on which the correction for the supercell's size is aligned, disagree among themselves. So that correction is unusually uncertain there, and the values that it's likeliest to spoil aren't given.", "The remaining notes are on the crystal's structure and ground state.", "The crystal lies 16 meV per atom above another structure of this formula, one from the Materials Project in space group P2/c."]}, "run_times": {"this_property": ["Our DFT code, r²SCAN single point (36 atoms, 24 k-points): 27 s on 4 vCPUs (AMD EPYC).", "Our DFT code, HSE06 single point with band energies (36 atoms, 12 k-points, bands at 3 k-points): 3.7 min on 16 vCPUs (AMD EPYC).", "Our DFT code, r²SCAN single point with band energies (36 atoms, 54 k-points, bands at 4 k-points): 15 s on 16 vCPUs (AMD EPYC).", "Our DFT code, r²SCAN DFPT Γ-point phonons, permittivity and Born charges with their ground state (36 atoms, 24 k-points, further k-points of its own for the field's response): 2.8 min on 16 vCPUs (AMD EPYC).", "pydefect, finite-size charge corrections, 30 runs: 2 to 4 s each on 4 vCPUs (AMD EPYC), summing to 66 s.", "Our DFT code, r²SCAN single point, 8 runs (1 k-point): from 15 s (73 atoms, charged cell) to 2.2 min (73 atoms, spin-polarised, charged cell) on 4 vCPUs (Intel Xeon), summing to 7.3 min.", "Its runs, timed or not, include those on the perfect crystal, and any on an element, but not those behind its hull of competing phases."]}}